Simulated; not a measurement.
{"formula": "Ni3Pd", "space_group": "Pm-3m", "property": "Bader charges", "method": {"name": "r²SCAN, with Bader's analysis of the density", "program": "our DFT code", "known_error": "In our tests on over 100 crystals, our DFT code's and VASP's mean charges of an element differed by 0.01 e in the median, and by about 0.3 e at most, in perchlorates, where our DFT code's match a calculation with all the electrons."}, "notes": ["A Bader charge is not an oxidation state: in a salt it's usually smaller, and in an alloy it also counts how the atoms share the space.", "Our own script averages the atoms' charges, and gives any maximum of the density on a bond between two like atoms of a non-metal or metalloid to those atoms.", "Electrons between the atoms, as in an electride, count as an atom's unless the density has a maximum there.", "The remaining notes are on the crystal's structure and ground state.", "r²SCAN can give a metal moments that are too large, or that the real one lacks, and can choose the wrong order."], "values": {"mean_charges_e": {"Ni": 0.13, "Pd": -0.4}, "mean_basin_volumes_Å3": {"Ni": 10.8, "Pd": 14.7}}, "structure": {"cell": {"a": 3.608}, "sites": [["Ni", "3c", 0, 0.5, 0.5], ["Pd", "1a", 0, 0, 0]], "relaxed_in": "r²SCAN", "starting_structure": "a calculated one from the Alexandria database"}, "ground_state": {"method": "r²SCAN", "program": "our DFT code", "energy_above_hull_meV_per_atom": 44, "magnetic_order": "ferromagnetic"}, "run_times": {"this_property": ["Our DFT code, r²SCAN single point with Bader charges (4 atoms, 4,394 k-points, spin-polarised): 43 s on 4 vCPUs (AMD EPYC)."]}}